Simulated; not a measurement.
{"formula": "Ba2NiRhO6", "space_group": "Fm-3m", "property": "relaxed structure and formation energy", "method": {"name": "r²SCAN+U (U = 2.4 eV on Ni)", "program": "dft", "known_error": "On oxides and halides with a U in our tests, it missed measured formation enthalpies by 0.03 eV per atom and volumes by 1% on average. Its competing phases and elements may have used any of our builds. Put on one zero, their energies agreed within 0.13 meV per atom in nine of ten, but about one magnetic run in fifty ended in another state."}, "notes": ["A learned potential took the relaxation's first steps, and DFT finished it. No distortion of lower symmetry was looked for, except any that an order of spins or orbitals brings, so the crystal may be unstable against one.", "The hull is built from a list of measured and predicted phases of these elements, in the same method. Most of those were relaxed by a learned potential and then loosely by DFT, which in a few left the potential's cell as it was.", "The energies of the metals with a U, and of O₂, F₂ and Cl₂, each have a shift that is fitted to measured formation enthalpies.", "The formation energy is relative to bcc Ba, Ni's fitted energy, fcc Rh and O₂'s fitted energy.", "Our list of phases has no other structure of this formula, so none was compared.", "Its gap is called direct or indirect in the zone of the magnetic cell, which is 4 times as large as the crystal's primitive cell and folds its bands.", "The calculation leaves out spin–orbit coupling, which is strong on Rh, and can change or remove the moments, and with them the order and any gap.", "r²SCAN+U can choose the wrong magnetic order, or give one to a crystal that really has none."], "caution": "Some of these results are doubtful; see the notes after them.", "values": {"formation_energy_eV_per_atom": -1.895, "energy_above_hull_meV_per_atom": 19, "band_gap_eV": 0.52, "gap_is_direct": true, "least_direct_gap_eV": 0.52, "density_g_per_cm3": 6.84, "volume_Å3_per_atom": 12.93, "magnetic_order": "antiferromagnetic", "kind_of_order_is_decided_in_this_method": true, "net_moment_μB_per_formula_unit": 0.0, "dimensions_of_bonding": 3, "is_polar": false, "nearest_neighbours_Å": {"Rh–O": 1.94, "Ni–O": 2.07, "Ba–O": 2.84}, "neighbours": {"Ba": "12 O at 2.84 Å [BaO₁₂ cuboctahedron]", "Ni": "6 O at 2.07 Å [NiO₆ octahedron]", "Rh": "6 O at 1.94 Å [RhO₆ octahedron]", "O": "1 Rh at 1.94 Å, 1 Ni at 2.07 Å (Rh–O–Ni 180°) and 4 Ba at 2.84 Å"}, "shortest_distances_of_other_pairs_Å": {"Ba–Ni": 3.48, "Ba–Rh": 3.48}, "lowest_mixture_of_other_formulas": [{"formula": "BaNiO3", "space_group": "P6_3/mmc", "share_of_atoms": 0.5, "formation_energy_eV_per_atom": -1.875, "structure_is_from": "the Materials Project"}, {"formula": "BaRhO3", "space_group": "Pnma", "share_of_atoms": 0.5, "formation_energy_eV_per_atom": -1.953, "structure_is_from": "our own calculations"}], "energy_above_that_mixture_meV_per_atom": 19}, "structure": {"cell": {"a": 8.026}, "sites": [["Ba", "8c", 0.25, 0.25, 0.25], ["Ni", "4a", 0, 0, 0], ["Rh", "4b", 0.5, 0.5, 0.5], ["O", "24e", 0.2581, 0, 0]], "relaxed_in": "r²SCAN+U (U = 2.4 eV on Ni)", "before_relaxation": {"source": "a calculated one from the Alexandria database", "space_group": "Fm-3m", "cell": {"a": 8.144}, "sites": [["Ba", "8c", 0.25, 0.25, 0.25], ["Ni", "4a", 0, 0, 0], ["Rh", "4b", 0.5, 0.5, 0.5], ["O", "24e", 0.2573, 0, 0]]}}, "notes_on_the_results": {"notes": ["Through its 12 O, Ba shares faces with 6 Ba, 4 Ni and 4 Rh, and corners with 12 Ba. Through its 6 O, Ni shares faces with 8 Ba, and corners with 6 Rh. Through its 6 O, Rh shares faces with 8 Ba, and corners with 6 Ni.", "In its magnetic order, a distortion shifts atoms by up to 0.01 Å, which is averaged out in the structure that is given. Before that averaging, Ni has 6 O (1 at 2.06, 4 at 2.07 and 1 at 2.09 Å).", "Occupations of the d shells' natural orbitals, out of 1 for each spin, with U = 2.4 eV on Ni: Ni, majority 1.00 × 3, 0.98 × 2 and minority 0.98 × 3, 0.15, 0.14.", "The crystal has moments on Rh, which has no U, and in our tests on such compounds the gap in r²SCAN+U was typically a third of HSE06's."]}, "run_times": {"relaxation_and_ground_state": ["The learned potential PET-OMat, first guess at the structure, which DFT may not use (10 atoms): 10 s on 4 vCPUs (AMD EPYC).", "r²SCAN+U single point, 12 runs: from 8 s (10 atoms, 4×4×4 k-mesh, spin-polarised) to 31 s (20 atoms, 108 k-points, spin-polarised, light settings) on 4 vCPUs (AMD EPYC), summing to 3.5 min.", "r²SCAN+U single point, 5 runs (spin-polarised): from 13 s (40 atoms, 54 k-points, light settings) to 35 s (40 atoms, 128 k-points) on 16 vCPUs (AMD EPYC), summing to 2.0 min.", "r²SCAN+U search for the lowest filling of the orbitals (10 atoms, 3×3×3 k-mesh, spin-polarised, light settings): 10 s on 4 vCPUs (AMD EPYC).", "r²SCAN+U relaxation (10 atoms, 5×5×5 k-mesh, spin-polarised, 5 steps): 12 s on 4 vCPUs (AMD EPYC).", "r²SCAN+U relaxation, 2 runs (spin-polarised, 5 steps): 31 s (20 atoms, 108 k-points) and 35 s (40 atoms, 36 k-points) on 16 vCPUs (AMD EPYC).", "r²SCAN+U single point with band energies, 2 runs (40 atoms, 128 k-points, spin-polarised): 43 s (bands at 10 k-points) and 65 s (bands at 40 k-points) on 16 vCPUs (AMD EPYC).", "Together these used 94 vCPU-minutes."]}}